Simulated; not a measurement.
{"formula": "MoOF", "space_group": "P3m1", "property": "magnetocrystalline anisotropy and orbital moments", "method": {"name": "r²SCAN with spin–orbit coupling, in the projected form, by second variation", "program": "our DFT code", "known_error": "On insulators with first-row d³ or high-spin d⁵ ions in our tests, it missed the measured anisotropy by up to 0.35 meV per magnetic atom. On eight of those in our DFT code, second variation missed by up to 0.13 meV, which was half of that crystal's measured value, and gave the wrong sign for one with a tiny anisotropy. r²SCAN has no unique form for spins that can tilt. On 60 random magnets with small cells, in our DFT code but with older PAW data and coarser k-meshes, the spin–orbit part in its multicollinear form, which we trust less, differed from the projected form's by a median of 21%, and had the other sign for 6. In the projected form, second variation came within 10% of self-consistent runs for 56 of the 58 of those that had both."}, "notes": ["With 4d and 5d ions we have set three insulators against measurements, whose sizes are uncertain by a factor of two or three. For SrRu₂O₆ and NaOsO₃ r²SCAN gave the measured easy axis, but a smaller size, by up to about five times, or fifteen with canting left out. For (NH₄)₂ReF₆, with rubidium standing in for its ammonium, it gave about twice the size that a powder's susceptibility suggests, and the other sign.", "The anisotropy is for 0 K, and includes the dipolar energy. We haven't tested the orbital moments against measurements.", "The remaining notes are on the crystal's structure and ground state.", "In r²SCAN+U, our DFT code puts Mo₂O₃, of which our lists have no measured sample, 0.2 eV per Mo below a mixture of Mo and MoO₂, with the metal at its fitted energy. VASP, whose U acts on other orbitals, puts it 0.1 eV above. So the energy of a reaction in which trivalent Mo changes its valence is unsure by a few tenths of an eV per Mo, which can bear on the energy above the hull.", "r²SCAN+U+rVV10 can choose the wrong magnetic order, or give one to a crystal that really has none."], "caution": "The crystal's structure or ground state is in some doubt; see the notes after the results.", "structure": {"cell": {"a": 3.326, "c": 3.976}, "sites": [["Mo", "1a", 0, 0, 0], ["O", "1b", "1/3", "2/3", 0.1972], ["F", "1c", "2/3", "1/3", 0.7397]], "relaxed_in": "r²SCAN+U+rVV10 (U = 2.7 eV on Mo)", "starting_structure": "a calculated one from the Alexandria database"}, "values": {"anisotropy_constant_MJ_per_m3": 7.35, "anisotropy_energy_meV_per_magnetic_atom": 1.7, "easy_axis": "c", "direction_is_clear_of_the_known_error": true, "orbital_moments_μB": {"spins along c": {"Mo": -0.073, "O": 0.005, "F": 0.002}, "spins along a": {"Mo": -0.053, "O": 0.005, "F": 0.002}}}, "ground_state": {"method": "r²SCAN+U+rVV10", "program": "our DFT code", "energy_above_hull_meV_per_atom": 191, "magnetic_order": "antiferromagnetic"}, "notes_on_the_results": {"notes": ["In the calculated order, spins are parallel out to 3.33 Å, and opposed in all of the Mo–Mo pairs at 3.98 Å and in all at 5.18 Å. The real crystal's pattern can be another.", "Spin–orbit coupling is added to the collinear state by second variation. In r²SCAN the spin moments within atomic spheres are Mo ±1.69, O ±0.10, F ±0.06 μB. This calculation leaves out the U, so its moments and gap differ from the ground state's. Without spin–orbit coupling, and on a rough k-mesh, the gap is about 1.8 eV.", "The easy axis is c. Spins at right angles to it, along a, cost 1.75 meV per magnetic atom more, so K = 7.35 MJ/m³.", "In meV per magnetic atom, the energy along a less that along c is made of +1.85 from spin–orbit coupling in second variation and −0.10 from the dipolar fields between the atoms (without a sample's shape). Half the change in each element's spin–orbit energy is Mo +1.85, O +0.01, F +0.01. That splits what two elements cause together equally between them, and would add up to the first part if second order were exact.", "Orbital moments are means over a site's atoms, projected on orthogonalised (Löwdin) atomic orbitals, in second variation, and positive where parallel to the atom's spin.", "The dipolar part is summed over the spin density of the run without spin–orbit coupling. It leaves out each atom's field on itself, taking an atom to be all the points that lie nearest to it. With touching spheres as the atoms, it would be −0.08 meV per magnetic atom, in place of −0.10.", "In its projected form, r²SCAN sees the spin density only along the direction that is being tested, so a tilt of the spins away from that direction has no exchange field.", "The finest k-mesh has 1,152 points, with a smearing of 0.05 eV. The directions are compared by their free energies at that smearing. The PAW data and the cutoff, of 627 eV, are the defaults of our DFT code.", "The remaining notes are on the crystal's structure and ground state.", "Another structure of this formula, one built by analogy with a form of CrOF, in space group P2_1/c, lies 119 meV per atom below the crystal.", "A U works against bonds between atoms of Mo or W, and favours moments in their place. In this crystal, atoms of Mo or W have moments, and their polyhedra share edges or faces. Not all such neighbours really bond. But if these do, their moments, their couplings and the gap may be false, and a form with shorter bonds may be more stable. An oxide may also seem much more stable than it is: of 36 with such moments, the U lowered the energy above the hull in 28, and by over 100 meV per atom in 11.", "The gap in r²SCAN+U+rVV10 may be too narrow, but a U on Mo or W can also open a gap in a crystal that is really a metal."]}, "run_times": {"this_property": ["Our DFT code, r²SCAN single point (6 atoms, 144 k-points, spin-polarised): 10 s on 4 vCPUs (Intel Xeon).", "NumPy and SciPy, dipolar sum over the spin density: 4 s on 4 vCPUs (Intel Xeon).", "Our DFT code, r²SCAN single point with force-theorem magnetic anisotropy, continued from the converged state (6 atoms, 144 k-points, 1,152-point k-mesh for the non-self-consistent bands, spin-polarised): 65 s on 4 vCPUs (Intel Xeon).", "Together these used 5.3 vCPU-minutes."]}}